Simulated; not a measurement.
{"formula": "YFeGe2", "space_group": "Pnma", "property": "electric field gradients and quadrupole couplings", "method": {"name": "r²SCAN", "program": "dft", "known_error": "In our tests on 74 crystals, none a known magnet or with a U, 83 quadrupole couplings lay typically 10% from the measured ones, but small ones can be far off, and in four salts with nearly degenerate d orbitals Fe's Mössbauer splittings were mostly 1.6 to 3 times too large."}, "notes": ["The gradients are for atoms at rest. Vzz is the tensor's principal value of largest size. A coupling is the size of eQVzz/h, for the isotope's tabulated quadrupole moment Q (Stone, IAEA, INDC(NDS)-0833, 2021). A site's number counts its element's sites in the structure's order.", "The gradients are those of the magnetic state, whose order, uneven filling of the orbitals or slight distortion can give a site a gradient or an asymmetry that the structure's symmetry forbids. Where it makes a site's atoms differ, the largest is given. An NQR line leaves out the hyperfine field of that order, which would split it.", "The remaining notes are on the crystal's structure and ground state.", "r²SCAN puts the magnetic metals Cr, Fe and Co too low in energy beside many of their compounds, so one that has been made can seem unstable, most of all where that element is among its competing phases.", "r²SCAN can give a metal moments that are too large, or that the real one lacks, and can choose the wrong order."], "caution": "Some of these results are doubtful; see the notes after them.", "structure": {"cell": {"a": 7.277, "b": 3.914, "c": 10.158}, "sites": [["Y", "4c", 0.1457, 0.25, 0.1342], ["Fe", "4c", 0.4885, 0.25, 0.8955], ["Ge", "4c", 0.1514, 0.25, 0.8106], ["Ge", "4c", 0.219, 0.25, 0.4375]], "relaxed_in": "r²SCAN", "starting_structure": "a calculated one from the Alexandria database"}, "values": {"sites": {"Y": {"Vzz_1e21_V_per_m2": -2.22, "asymmetry": 0.89}, "Fe": {"Vzz_1e21_V_per_m2": -1.42, "asymmetry": 0.47}, "Ge1": {"Vzz_1e21_V_per_m2": 6.24, "asymmetry": 0.87, "Vzz_axis": "along b", "isotope": "73Ge", "quadrupole_coupling_size_MHz": 29.6, "highest_NQR_line_MHz": 4.61}, "Ge2": {"Vzz_1e21_V_per_m2": 5.24, "asymmetry": 0.83, "Vzz_axis": "along b", "isotope": "73Ge", "quadrupole_coupling_size_MHz": 24.8, "highest_NQR_line_MHz": 3.9}}}, "ground_state": {"method": "r²SCAN", "program": "dft", "energy_above_hull_meV_per_atom": 52, "magnetic_order": "antiferromagnetic"}, "notes_on_the_results": {"notes": ["By Löwdin's projections, Ge1's p orbital along the axis of Vzz holds 0.92 electrons, and the two across it 1.08 each on average; Ge2's p orbital along the axis of Vzz holds 0.96 electrons, and the two across it 1.09 each on average. These counts move charge from anions to cations, so they compare only between sites with like neighbours, and to about 0.03 electron. In our tests an imbalance of under 0.2 electron followed the gradient poorly.", "At Y and Fe, a coarser mesh of k-points may change the gradient by up to a quarter, or by 0.04 × 10²¹ V/m² where it is small.", "Where the asymmetry is near 1, Vzz's sign and axis say little."]}, "run_times": {"this_property": ["r²SCAN single point with electric field gradients, 2 runs (16 atoms, spin-polarised): 2.0 min (320 k-points) and 3.5 min (650 k-points) on 16 vCPUs (Intel Xeon).", "r²SCAN single point (16 atoms, 320 k-points, spin-polarised): 46 s on 16 vCPUs (AMD EPYC).", "Together these used 1.7 vCPU-hours."]}}